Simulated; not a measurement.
{"formula": "Cs4KLiGa2F12", "space_group": "R-3m", "property": "Seebeck coefficient against doping and temperature", "of": {"carriers": "holes"}, "method": {"name": "Boltzmann equation at a constant relaxation time, on HSE06's bands with spin–orbit coupling, as our own script fitted them to its levels and r²SCAN's", "program": "The DFT code and BoltzTraP2 26.3.1", "known_error": "In our only tests with gaps over 1 eV in r²SCAN, on three oxides and TiCoSb, whose gaps reach 2.2 eV, it fell short of all 14 measured coefficients, typically by a third. Our checks add no k-points between the lines that a note describes, so a value can occasionally be off by several times what they show, above all where many bands cross near an edge, as in a supercell."}, "notes": ["Each mass is that of one parabolic band with as many holes and the same conductivity or Seebeck coefficient.", "The values without an axis are for grains of all orientations side by side.", "While one sign of carrier conducts, the coefficient depends on how the relaxation time changes with energy, and not on its length. The second set of values has scattering in proportion to the density of states, which in doped crystals missed measurements by more, nearly always falling short, and sometimes had the wrong sign.", "Doping only moves the Fermi level in the static crystal's bands, which is crude at 10²¹ per cm³. Phonon drag and polarons are left out, and whether the crystal can be so doped or so heated isn't calculated.", "The remaining notes are on the crystal's structure and ground state.", "The gap of a halide in r²SCAN is typically 25 to 35% too narrow, by our tests."], "caution": "Some of these results are doubtful; see the notes after them.", "values": {"net_doping_per_cm3": [1e+18, 1e+19, 1e+20, 1e+21], "seebeck_coefficient_microvolt_per_K": {"300 K": [813, 614, 416, 216], "600 K": [869, 670, 472, 274], "900 K": [910, 712, 514, 316]}, "seebeck_coefficient_with_scattering_by_density_of_states_microvolt_per_K": {"300 K": [803, 604, 406, 204], "600 K": [858, 660, 461, 263], "900 K": [903, 705, 506, 309]}, "seebeck_coefficient_by_axis_microvolt_per_K": {"a": {"300 K": [808, 609, 411, 210], "600 K": [862, 664, 466, 267], "900 K": [903, 705, 506, 308]}, "c": {"300 K": [880, 681, 483, 289], "600 K": [916, 718, 520, 320], "900 K": [954, 755, 557, 358]}}, "conductivity_over_relaxation_time_1e18_per_ohm_m_s": {"300 K": [0.00072, 0.0072, 0.072, 0.67], "600 K": [0.00042, 0.0042, 0.042, 0.4], "900 K": [0.0003, 0.003, 0.03, 0.29]}, "conductivity_over_relaxation_time_by_axis_1e18_per_ohm_m_s": {"a": {"300 K": [0.001, 0.01, 0.1, 0.93], "600 K": [0.00056, 0.0056, 0.056, 0.53], "900 K": [0.00038, 0.0038, 0.038, 0.37]}, "c": {"300 K": [0.00016, 0.0016, 0.016, 0.16], "600 K": [0.00015, 0.0015, 0.015, 0.15], "900 K": [0.00013, 0.0013, 0.013, 0.13]}}, "fermi_level_below_the_valence_band_top_eV": {"300 K": [-0.21, -0.15, -0.09, -0.03], "600 K": [-0.46, -0.34, -0.22, -0.09], "900 K": [-0.72, -0.54, -0.36, -0.18]}, "conductivity_mass_in_electron_masses": {"300 K": [39, 39, 39, 42], "600 K": [67, 67, 67, 70], "900 K": [95, 95, 95, 98]}, "seebeck_mass_in_electron_masses": {"300 K": [12, 12, 12, 11], "600 K": [9.1, 9.1, 9.1, 8.9], "900 K": [8.4, 8.4, 8.4, 8.3]}, "highest_power_factor_over_relaxation_time_1e10_W_per_m_K2_s": {"300 K": 3.2, "600 K": 3.0, "900 K": 2.9}, "doping_at_that_power_factor_per_cm3": {"300 K": 1e+21, "600 K": 1e+21, "900 K": 1e+21}, "seebeck_coefficient_at_that_power_factor_microvolt_per_K": {"300 K": 216, "600 K": 274, "900 K": 316}, "gap_of_these_bands_eV": 8.67}, "structure": {"cell": {"a": 6.311, "c": 30.552}, "sites": [["Cs", "6c", 0, 0, 0.1331], ["Cs", "6c", 0, 0, 0.2862], ["K", "3a", 0, 0, 0], ["Li", "3b", 0, 0, 0.5], ["Ga", "6c", 0, 0, 0.416], ["F", "18h", 0.1369, 0.8631, 0.4556], ["F", "18h", 0.143, 0.857, 0.6181]], "relaxed_in": "r²SCAN", "starting_structure": "a calculated one from the Materials Project"}, "ground_state": {"method": "r²SCAN", "program": "dft", "energy_above_hull_meV_per_atom": 0, "magnetic_order": "none"}, "notes_on_the_results": {"notes": ["The holes are so heavy that they may hop rather than move in bands, which the calculation assumes.", "The bands are r²SCAN's, corrected by a fit to HSE06's own levels at 34 k-points. Near the edges the fit misses a point that is left out of it by about 4 meV, on average.", "The bands have a gap of 8.67 eV, against a gap of 7.35 eV in r²SCAN with spin–orbit coupling.", "Within 0.3 eV of their top, the valence bands have maxima at the zone-boundary point k = (0, 0, 1.5) (one valley), at the zone-boundary point k = (0, 0, 1.5) (one valley, 0.02 eV lower), at Γ (one valley, 0.07 eV lower), at Γ (one valley, 0.09 eV lower) and further off at other points. Here k is in the reciprocal axes of the conventional cell. Valleys with a barrier of under 15 meV between them count as one. Where two bands cross, the interpolation can make the crossing look like a valley.", "The sums count the calculated bands' states within 1.2 eV of the band edges, with BoltzTraP2's limit on the Fermi function's argument (fd._FD_XMAX) set to 60. For the second set, our script finds the mean squared velocity at each energy in bins of 0.005 meV, on up to eight randomly shifted k-meshes.", "BoltzTraP2 interpolated the bands from 146 k-points that symmetry leaves distinct, and misses further points near the edges by about 1 meV. The crystal's lattice planes lie up to 10.2 Å apart, so each k-point near a band edge was put on a line of 12 across the zone, at right angles to those planes. As a check, the sums were repeated with lines of half as many, and with a Fourier series that is smoother from one line to the next, each time with other random shifts. That changes the given tables of Seebeck coefficients and conductivities by 5% or less, with a coefficient's size taken as at least 86 μV/K and at most 500.", "The highest power factor is sought among the dopings of 10¹⁷ to 10²¹ per cm³ that give the coefficient the carriers' own sign, and leave the Fermi level within 0.5 eV of the gap. At 300, 600 and 900 K it is still rising at one of those limits."]}, "run_times": {"this_property": ["r²SCAN+SOC single point with band energies, 4 runs (20 atoms, 32 k-points): from 12 s (bands at 4 k-points) to 34 s (bands at 46 k-points) on 16 vCPUs (AMD EPYC), summing to 81 s.", "Gaussian-process model of a hybrid's correction to the bands, 3 runs: 1 s each on 4 vCPUs (Intel Xeon), summing to 3 s.", "HSE06+SOC single point with band energies, 3 runs (20 atoms, 16 k-points, light settings): from 84 s to 2.0 min (both of those: bands at 9 k-points) on 32 vCPUs (AMD EPYC), summing to 5.3 min.", "r²SCAN+SOC single point with band energies (20 atoms, 32 k-points, bands at 92 k-points): 2.0 min on 16 vCPUs (Intel Xeon).", "BoltzTraP2, band interpolation and Boltzmann transport, 3 runs (20 atoms, 29 bands): from 48 s to 67 s (both of those: 146 irreducible k-points) on 4 vCPUs (AMD EPYC), summing to 2.8 min.", "BoltzTraP2, band interpolation and search for valleys (20 atoms, 29 bands, 60 irreducible k-points): 4 s on 4 vCPUs (AMD EPYC).", "Together these used 3.9 vCPU-hours."]}}